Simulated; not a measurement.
{"formula": "PbGe4O9", "space_group": "P321", "property": "refractive index and optical absorption", "method": {"name": "r²SCAN by independent particles, moved to HSE06's gap, without excitons, local fields, phonons or spin–orbit coupling", "program": "dft", "known_error": "In our tests on 54 crystals with direct gaps over 1.2 eV, it missed the refractive index measured below the gap by 3% on average, while Abbe numbers were about a quarter too high, and absorption near the edge was often only half the measured."}, "notes": ["If p, d or f levels of Pb form a band edge, spin–orbit coupling mixes them, which can brighten a weak or forbidden transition, though not one that parity forbids, and can shrink the spread between polarisations.", "The onsets share the error of HSE06's gap. In our tests on 56 compounds of Tl, Pb or Bi, HSE06 without spin–orbit coupling missed the measured gap by 0.5 eV on average, and was usually too wide.", "Coordinates of k are in the reciprocal axes of the conventional cell.", "The remaining notes are on the crystal's structure and ground state.", "The gap in r²SCAN is typically 20 to 30% too narrow, by our tests.", "With spin–orbit coupling a gap in r²SCAN is usually too narrow, so it needn't be nearer the real one than the gap without."], "caution": "Some of these results are doubtful; see the notes after them.", "structure": {"cell": {"a": 11.427, "c": 4.765}, "sites": [["Pb", "3e", 0.3263, 0, 0], ["Ge", "1a", 0, 0, 0], ["Ge", "2d", "1/3", "2/3", 0.1113], ["Ge", "3f", 0.8196, 0, 0.5], ["Ge", "6g", 0.1493, 0.6587, 0.6021], ["O", "3f", 0.5124, 0, 0.5], ["O", "6g", 0.0608, 0.1537, 0.2374], ["O", "6g", 0.1084, 0.7837, 0.7065], ["O", "6g", 0.1803, 0.5793, 0.882], ["O", "6g", 0.2501, 0.5115, 0.333]], "relaxed_in": "r²SCAN", "starting_structure": "a measured one from the Crystallography Open Database"}, "values": {"refractive_index_at_long_wavelengths": 1.88, "electronic_permittivity": 3.53, "refractive_index_at_589_nm": 1.91, "refractive_index_at_589_nm_by_polarisation": {"across c": 1.92, "along c": 1.89}, "birefringence_at_long_wavelengths": 0.031, "birefringence_at_589_nm": 0.035, "abbe_number": 38, "onset_of_direct_absorption_at_1_per_μm_eV": 5.26, "onset_above_band_gap_eV": 0.15, "onset_of_direct_absorption_at_10_per_μm_eV": 5.7, "direct_absorption_at_589_nm_per_μm": 0, "efficiency_of_an_ideal_solar_cell_0.5_μm_thick_by_direct_absorption_percent": 0.0}, "measured": ["Measured on PbGe4O9 (otjisumeite): refractive index 1.92 (single crystal, at 589 nm, least principal value).", "Measured on PbGe4O9 (otjisumeite): refractive index 1.943 (single crystal, at 589 nm, greatest principal value)."], "ground_state": {"method": "r²SCAN", "program": "dft", "energy_above_hull_meV_per_atom": 23, "magnetic_order": "none"}, "notes_on_the_results": {"notes": ["Every transition is moved up by 1.00 eV, which makes the least direct gap 5.14 eV, as in HSE06. The band gap in HSE06 is 5.11 eV, and without phonons nothing is absorbed between the two.", "The transition across r²SCAN's least direct gap, at a point near k = (0, 0, 0.48), is weak: its Kane energy 2|p|²/m is 0.34 eV, as a mean over polarisations (0.51 across c and 0.00 along c). That is summed over the 2 transitions within about 0.03 eV of the lowest. The first transition at that point whose mean Kane energy is 1 eV or more lies 0.45 eV higher.", "Some polarisation reaches 1 per μm at 5.23 eV, and at 5.56 eV all of them do, a spread of 0.32 eV. By axis, it is first reached at 5.23 eV across c and 5.56 eV along c.", "Up to 12 eV, the mean ε₂, smoothed by 0.1 eV, has peaks of 2.9 at 6.0 eV and 3.3 at 7.4 eV.", "Spin–orbit coupling, which is left out, narrows the least direct gap by 0.39 eV, and may move the onsets by as much.", "The remaining notes are on the crystal's structure and ground state.", "The ground state's band edges weren't searched for again with spin–orbit coupling, so its gap with that may be too wide."]}, "run_times": {"this_property": ["HSE06 single point with band energies (42 atoms, 16 k-points, bands at 4 k-points): 1.7 min on 16 vCPUs (AMD EPYC).", "r²SCAN single point with independent-particle optics (42 atoms, 36 k-points, 305 bands, k·p interpolation between the k-points): 3.4 min on 4 vCPUs (AMD EPYC).", "r²SCAN single point with independent-particle optics (42 atoms, 36 k-points, 1 k-point for the optics, 70 empty bands): 1.7 min on 4 vCPUs (AMD EPYC).", "Together these used 47 vCPU-minutes."]}}